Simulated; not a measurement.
{"formula": "Ti5Ru4Cu", "space_group": "P4/mmm", "property": "electric field gradients and quadrupole couplings", "method": {"name": "r²SCAN", "program": "dft", "known_error": "In our tests on 74 crystals, 83 quadrupole couplings of various elements lay typically 10% from the measured ones, and within 25% four times in five, though small ones can be far off."}, "notes": ["The gradients are for atoms at rest. Vzz is the tensor's principal value of largest size. A coupling is the size of eQVzz/h, for the isotope's tabulated quadrupole moment Q (Stone, IAEA, INDC(NDS)-0833, 2021). A site's number counts its element's sites in the structure's order."], "structure": {"cell": {"a": 3.066, "c": 15.311}, "sites": [["Ti", "1a", 0, 0, 0], ["Ti", "2g", 0, 0, 0.2001], ["Ti", "2g", 0, 0, 0.3997], ["Ru", "2h", 0.5, 0.5, 0.1002], ["Ru", "2h", 0.5, 0.5, 0.3012], ["Cu", "1d", 0.5, 0.5, 0.5]], "relaxed_in": "r²SCAN", "starting_structure": "a calculated one from the Alexandria database"}, "values": {"sites": {"Ti1": {"Vzz_1e21_V_per_m2": -0.13, "asymmetry": 0.0, "isotope": "49Ti", "quadrupole_coupling_size_MHz": 0.777, "highest_NQR_line_MHz": 0.166}, "Ti2": {"Vzz_1e21_V_per_m2": -0.1, "asymmetry": 0.0, "isotope": "49Ti", "quadrupole_coupling_size_MHz": 0.609, "highest_NQR_line_MHz": 0.131}, "Ti3": {"Vzz_1e21_V_per_m2": -0.34, "asymmetry": 0.0, "isotope": "49Ti", "quadrupole_coupling_size_MHz": 2.03, "highest_NQR_line_MHz": 0.434}, "Ru1": {"Vzz_1e21_V_per_m2": null}, "Ru2": {"Vzz_1e21_V_per_m2": 0.53, "asymmetry": 0.0, "isotope": "101Ru", "quadrupole_coupling_size_MHz": 5.92, "highest_NQR_line_MHz": 1.77}, "Cu": {"Vzz_1e21_V_per_m2": -0.82, "asymmetry": 0.0, "Vzz_axis": "along c", "isotope": "63Cu", "quadrupole_coupling_size_MHz": 4.35, "highest_NQR_line_MHz": 2.18}}}, "ground_state": {"method": "r²SCAN", "program": "dft", "energy_above_hull_meV_per_atom": 29, "magnetic_order": "none"}, "notes_on_the_results": {"notes": ["In 10²¹ V/m², Vzz comes out as +0.12 (asymmetry 0.00) at Ru1. That isn't given as a value, since it changes much with the k-points.", "By Löwdin's projections, Cu's d orbitals hold 9.64 electrons, and dxy + dx²−y² − (dxz + dyz)/2 − dz² is −0.02, with z along the axis of Vzz. These counts move charge from anions to cations, so they compare only between sites with like neighbours, and to about 0.03 electron. A positive imbalance makes Vzz more positive, but uneven p orbitals, which aren't counted, often outweigh it.", "At Ti1, Ti2, Ti3 and Ru2, a coarser mesh of k-points may change the gradient by up to a quarter, or by 0.04 × 10²¹ V/m² where it is small."]}, "run_times": {"this_property": ["r²SCAN single point with electric field gradients (10 atoms, 2,888 k-points): 20 s on 16 vCPUs (AMD EPYC).", "r²SCAN single point with electric field gradients (10 atoms, 1,350 k-points): 50 s on 4 vCPUs (AMD EPYC).", "r²SCAN single point (10 atoms, 676 k-points): 35 s on 4 vCPUs (AMD EPYC).", "Together these used 11 vCPU-minutes."]}}